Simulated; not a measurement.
{"formula": "YAg3Te3", "space_group": "R-3", "property": "lattice thermal conductivity", "of": {"temperature_K": 300}, "method": {"name": "the phonons' Boltzmann equation with three-phonon, four-phonon and isotope scattering, and wave-like tunnelling between branches, on forces from r²SCAN+rVV10", "program": "The DFT code, phono3py 4.13 and FourPhonon 1.3, with our own scripts for the force constants", "known_error": "In our tests near 300 K, some in PBEsol, crystals that were too anharmonic for this method or had imaginary modes came out at 0.3 to 4 times the measured value."}, "notes": ["The crystal is taken as perfectly ordered, and any mixing of its elements on one kind of site, as in a solid solution, would usually lower the conductivity, and greatly if their masses differ widely.", "Wavevectors q are in the reciprocal axes of the conventional cell.", "The values leave out spin–orbit coupling.", "The remaining notes are on the crystal's structure and ground state.", "r²SCAN+rVV10 puts Cu's and Ag's filled d levels too high, so such a compound's gap is typically 0.6 to 1.1 eV too narrow, and can close.", "With spin–orbit coupling a gap in r²SCAN+rVV10 is usually too narrow, so it needn't be nearer the real one than the gap without."], "caution": "Some of these results are doubtful; see the notes after them.", "structure": {"cell": {"a": 7.726, "c": 21.998}, "sites": [["Ag", "18f", 0.0058, 0.3626, 0.3693], ["Y", "6c", 0, 0, 0.1677], ["Te", "18f", 0.0007, 0.3187, 0.5734]], "relaxed_in": "r²SCAN+rVV10", "starting_structure": "a calculated one from the Open Quantum Materials Database"}, "values": {"conductivity_W_per_m_K": null}, "ground_state": {"method": "r²SCAN+rVV10", "program": "dft", "energy_above_hull_meV_per_atom": 11, "magnetic_order": "none"}, "notes_on_the_results": {"notes": ["The conductivity isn't settled, since at 300 K the calculated widths of its phonons are on average 16.3% of their frequencies, counting none as over 100%, and we trust this perturbation theory only up to 8%. Without four-phonon scattering, whose calculated rates are unsure once they are so high, the mean width would be 9.7%. The fitted force constants give no imaginary phonon.", "The solution itself came to 0.30 W/(m K), as a mean over directions. That and the figures below may be far off, and count as no values. In our tests, crystals that were too anharmonic mostly came out at 0.4 to 0.9 times their measured conductivities, but CuI at 4 times. The force constants were fitted to the forces in 100 randomly displaced supercells, with Born charges found by perturbation theory with r²SCAN.", "By direction, the solution came to 0.28 W/(m K) in the plane of a and b, and 0.32 along c.", "The heat capacity is 1.50 MJ/(m³ K). In displacements as large as classical thermal motion's, the cubic forces are 26% of the harmonic ones. The strongest bonds set that figure, which says little of a loosely held atom. Over all the modes, most of which carry little heat, the phonons' widths are on average 16.3% of their frequencies, and would be 9.7% without four-phonon scattering. Four-phonon collisions make 38% of the scattering of those that carry the heat.", "Half of the heat is carried by phonons below 37 cm⁻¹, and nine tenths below 151, in a spectrum that reaches 175. Half is carried by free paths of over 0.56 nm, in modes that hold 3.4% of the heat capacity. Half is carried by phonons that are faster than 0.82 km/s, and half by those that live longer than 0.79 ps. These medians follow whichever modes still carry the heat, so more scattering can raise them.", "By frequency, in steps of 20 cm⁻¹ from zero, the shares of the heat are 34, 19, 11, 6, 7, 3, 7 and 10%, with 4% above 160. By branch, counted from the lowest at each wavevector, the first 6 carry 20, 15, 13, 2, 1 and 2%, and the other 36 together 47%.", "These are the 8 modes with the largest shares of the heat on this mesh of 729 wavevectors, each with its number of equivalent wavevectors, its frequency, speed and lifetime, and their joint share: branch 1 at q = (1/9, 0, 0), ×6, 8 cm⁻¹, 1.4 km/s, 19 ps, 7.9%; branch 3 at q = (1/9, 0, 0), ×6, 16 cm⁻¹, 2.7 km/s, 2.8 ps, 4.3%; branch 3 at q = (0, 0, 1/3), ×2, 16 cm⁻¹, 3.1 km/s, 4.2 ps, 2.8%; branch 2 at q = (1/9, 0, 1/3), ×6, 13 cm⁻¹, 1.6 km/s, 5.0 ps, 2.3%; branch 2 at q = (0, 1/9, 1/3), ×6, 13 cm⁻¹, 1.6 km/s, 5.0 ps, 2.2%; branch 1 at q = (0, 1/9, 1/3), ×6, 12 cm⁻¹, 1.6 km/s, 5.1 ps, 2.2%; branch 2 at q = (1/9, 0, 0), ×6, 9 cm⁻¹, 1.6 km/s, 2.6 ps, 1.4%; branch 2 at q = (2/9, −1/9, 1/3), ×6, 16 cm⁻¹, 1.3 km/s, 4.8 ps, 1.2%. The modes nearest Γ also stand for the longer waves that the mesh misses, so their shares, and those of the lowest frequencies, depend on the mesh. The four-phonon rates are sampled at random, so the lifetime and share of a mode that is scattered mostly that way can be far off.", "It would be 28% higher without four-phonon scattering, the same with one isotope of each element, and the same by relaxation times. Tunnelling between modes gives 73% of it, or 0.22 W/(m K), which is left out of the shares of the heat above. Our own correction for the longest sound waves, which phono3py's mesh samples poorly, gives 3% of the conductivity. In grains of 100 nm, whose walls scatter every phonon, it is 0.29 W/(m K), or 97% as much. That includes 0.22 W/(m K) of tunnelling, which was calculated again with the walls' scattering added to the modes' widths. Of the heat in those grains, tunnelling aside, half is carried below 40 cm⁻¹ and nine tenths below 151, and the lowest three branches carry 45%. With tunnelling, the conductivity within such a grain is 0.28 W/(m K) along a, 0.28 along b and 0.32 along c. Tunnelling isn't calculated again for the mean values without four-phonon scattering and with one isotope of each element, but is held at 0.22 W/(m K).", "By the fitted force constants, the lowest optical mode at Γ is 33 cm⁻¹, with 59% of its kinetic energy on Ag and 39% on Te; and the lowest mode of the waves that double the cell, at q = (1/2, 0, 1/2), is 26 cm⁻¹, moving the atoms mostly perpendicular to c, with 68% of its kinetic energy on Ag and 26% on Te. Under 40 cm⁻¹ the fit can be off by tens of cm⁻¹, and can hide a weak instability. A mode can be low because its atoms are heavy, so these shares needn't show which atom is held most loosely.", "At 300 K its phonons are strongly damped. Heat then also shifts their frequencies, which is left out, and can change the value by a third or more.", "A separate calculation of its harmonic spectrum, by frozen waves, found no imaginary mode at its own wavevectors."]}, "run_times": {"this_property": ["Drawing of randomly displaced supercells: 2 s on 4 vCPUs (Intel Xeon).", "r²SCAN+rVV10 single point, 104 runs: from 10 s (42 atoms, 6 k-points) to 42 s (70 atoms, 9 k-points) on 16 vCPUs (AMD EPYC), summing to 37 min.", "r²SCAN DFPT permittivity and Born charges with their ground state (14 atoms, 4×4×4 k-mesh, further k-points of its own for the field's response): 1.8 min on 16 vCPUs (AMD EPYC).", "phono3py and FourPhonon, phonon Boltzmann transport with three-phonon scattering and randomly sampled four-phonon processes, after a fit of force constants to given forces (14 atoms, 729 three-phonon q-points): 7.6 min on 16 vCPUs (AMD EPYC).", "Together these used 12 vCPU-hours."]}}